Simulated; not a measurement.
{"formula": "LaBO3", "space_group": "P2_1/m", "property": "point defect", "of": {"defect": "Zr on La's site"}, "method": {"name": "HSE06 supercell at one k-point, with the atoms held where r²SCAN left them after a search in PBEsol, and corrected for its size", "program": "VASP 6.6.1, with our DFT code for the band gap and the permittivities, and pydefect 0.10.1 for the correction"}, "notes": ["Charges from +2 to −3 were calculated, in a supercell of 60 atoms whose images lie 10.0 Å apart. There, at one mean-value k-point, away from Γ, VASP relaxed 25 defect structures with PBEsol, and then, with r²SCAN, the best at each charge that the defect held. A relaxation stops, often at its first step in the second functional, once it is predicted to gain under 4 meV more in the first or 8 meV in the second, and that gain is counted. One that runs out of steps may have up to 50 meV left. The size correction (after Kumagai and Oba) uses a static permittivity of 11.9 to 17.5 by axis.", "Where Zr has a partly filled d or f shell, its levels are less sure, since its structures and spins come from semilocal functionals, and a hybrid too can misplace such a shell. Much of the conduction-band bottom lies on La, whose 4f levels r²SCAN misplaces, so the defect's levels are less sure than usual.", "Each charge's spin was chosen at a k-point that splits degenerate levels, and in PBEsol unless another came close there, so a higher one may be the true one. Only the nearest neighbours are listed, so longer bonds may be left out.", "The remaining notes are on the crystal's structure and ground state.", "A real form can lie above another if it is made at high pressure or temperature. DFT can also misrank two forms, as r²SCAN puts rutile above anatase, and hcp Co above bcc.", "The gap in r²SCAN is typically 20 to 30% too narrow, by our tests."], "caution": "Some of these results are doubtful; see the notes after them.", "structure": {"cell": {"a": 4.188, "b": 5.09, "c": 6.339, "beta": 107.87}, "sites": [["La", "2e", 0.12, 0.25, 0.2756], ["B", "2e", 0.4974, 0.25, 0.753], ["O", "2e", 0.8264, 0.25, 0.8836], ["O", "4f", 0.3421, 0.0173, 0.6721]], "relaxed_in": "r²SCAN", "starting_structure": "a measured one from the Crystallography Open Database"}, "values": {"host_band_gap_eV": 6.25, "stable_charges": [1, 0, -3], "further_charges_may_be_stable": true, "transition_levels": [{"charges": "+1/0", "above_valence_band_eV": 4.9, "below_conduction_band_eV": 1.35}, {"charges": "0/-3", "above_valence_band_eV": 5.6, "below_conduction_band_eV": 0.66}]}, "ground_state": {"method": "r²SCAN", "program": "our DFT code", "energy_above_hull_meV_per_atom": 16, "magnetic_order": "none"}, "notes_on_the_results": {"notes": ["VASP then ran HSE06 on six of the defect's structures and on the perfect cell, with the atoms held. Those are the states that were stable in r²SCAN or might become so, with any other spin that lay lowest in PBEsol but that neither of the two could hold, and the hybrid hasn't tested any other charge. The valence-band top is the perfect cell's highest level, moved by r²SCAN's step from its k-point to the true top, and the gap of 6.3 eV is HSE06's by our DFT code.", "As the Fermi level rises through the gap, the defect's charge goes from +1 to 0, then −3. (+1/0) lies 4.90 eV above the valence-band top and 1.35 eV below the conduction-band bottom. (0/−3) lies 5.60 eV above the valence-band top and 0.66 eV below the conduction-band bottom. It takes more than one electron at once (negative U), and there the charge −1 lies 0.03 eV higher and −2 lies 0.19 eV higher.", "Counting from the valence-band top, the study from r²SCAN's energies, in the same gap, has (+2/+1) at 0.30 eV; (+1/0) at 4.87 eV; (0/−1) at 5.38 eV; (−1/−3) at 5.50 eV. Not all of that study's levels are settled.", "At a charge of +1, it has 7 O at 2.12 to 2.38 Å, where La had 9 O at 2.41 to 2.77 Å (of which 2 O are now 3.48 to 3.54 Å away), and lies 0.3 Å off the site. At a charge of 0, with one unpaired electron and 95% of the atoms' spin on one Zr, it has 7 O at 2.21 to 2.45 Å, where La had 9 O at 2.41 to 2.77 Å (of which 2 O are now 3.39 to 3.44 Å away). At a charge of −3, it has 4 O at 2.14 to 2.30 Å and 2 B at 2.41 to 2.44 Å, where La had 9 O at 2.41 to 2.77 Å (of which 5 O are now 2.97 to 3.58 Å away), and lies 0.7 Å off the site, and 2 O atoms have moved 0.8 to 1.0 Å off their sites.", "At a charge of +2, HSE06 leaves a force of 0.7 eV/Å, net of any in the perfect cell, on an atom of a localised state that misses being stable by 0.14 eV, so that state might gain up to some tenths of an eV by relaxing.", "HSE06 often makes so wide a gap too narrow, by a few tenths of an eV or, in the widest, by over 2 eV, so levels may lie further from one edge or both than is given, and one just inside the true gap may be missed.", "The remaining notes are on the crystal's structure and ground state.", "The crystal lies 16 meV per atom above another structure of this formula, a measured one (COD 2208746) in space group Pnma."], "on_the_method": {"known_error": "Twenty donors' levels were 0.13 eV from measured ones on average, but the eight deeper than 0.1 eV were 0.3 off and the worst 1.2."}}, "run_times": {"this_property": ["Our DFT code, r²SCAN single point (10 atoms, 72 k-points): 7 s on 4 vCPUs (AMD EPYC).", "Our DFT code, HSE06 single point with band energies (10 atoms, 40 k-points, bands at 3 k-points): 35 s on 16 vCPUs (AMD EPYC).", "Our DFT code, r²SCAN single point with band energies (10 atoms, 144 k-points, bands at 4 k-points): 9 s on 4 vCPUs (AMD EPYC).", "Our DFT code, r²SCAN DFPT Γ-point phonons, permittivity and Born charges with their ground state (10 atoms, 72 k-points, further k-points of its own for the field's response): 13 s on 16 vCPUs (AMD EPYC).", "pydefect, finite-size charge corrections, 32 runs: 1 to 3 s each on 4 vCPUs, summing to 75 s.", "Its runs, timed or not, include those on the perfect crystal, and the semilocal search for the defect's structures."]}}